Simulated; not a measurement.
{"formula": "KLaTe2", "space_group": "R-3m", "property": "point defect", "of": {"defect": "Zr on La's site"}, "method": {"name": "HSE06 supercell at one k-point, with the atoms held where r²SCAN+rVV10 left them after a search in PBEsol, and corrected for its size", "program": "VASP 6.6.1, with our DFT code for the band gap and the permittivities, and pydefect 0.10.1 for the correction"}, "notes": ["Charges from +1 to −1 were calculated, in a supercell of 48 atoms whose images lie 12.7 Å apart. There, at one mean-value k-point, away from Γ, VASP relaxed eleven defect structures with PBEsol, and then, with r²SCAN+rVV10, the best at each charge that the defect held. A relaxation stops, often at its first step in the second functional, once it is predicted to gain under 4 meV more in the first or 8 meV in the second, and that gain is counted. One that runs out of steps may have up to 50 meV left. The size correction (after Kumagai and Oba) uses a static permittivity of 7.5 to 13.7 by axis.", "Only the nearest neighbours are listed, so longer bonds may be left out.", "The remaining notes are on the crystal's structure and ground state.", "The gap in r²SCAN+rVV10 is typically 20 to 30% too narrow, by our tests.", "With spin–orbit coupling a gap in r²SCAN+rVV10 is usually too narrow, so it needn't be nearer the real one than the gap without."], "caution": "Some of these results are doubtful; see the notes after them.", "structure": {"cell": {"a": 4.686, "c": 24.219}, "sites": [["K", "3a", 0, 0, 0], ["La", "3b", 0, 0, 0.5], ["Te", "6c", 0, 0, 0.2402]], "relaxed_in": "r²SCAN+rVV10", "starting_structure": "a measured one from the Crystallography Open Database"}, "values": {"host_band_gap_eV": 2.2, "stable_charges": [1, 0], "further_charges_may_be_stable": true, "transition_levels": [{"charges": "+1/0", "above_valence_band_eV": 1.7, "below_conduction_band_eV": 0.5}]}, "ground_state": {"method": "r²SCAN+rVV10", "program": "our DFT code", "energy_above_hull_meV_per_atom": 0, "magnetic_order": "none"}, "notes_on_the_results": {"notes": ["VASP then ran HSE06 on four of the defect's structures and on the perfect cell, with the atoms held. Those are the states that were stable in r²SCAN or might become so, with any other spin that lay lowest in PBEsol but that neither of the two could hold, and the hybrid hasn't tested any other charge. The valence-band top is the perfect cell's highest level, moved by r²SCAN's step from its k-point to the true top, and the gap of 2.2 eV is HSE06's by our DFT code. These values leave out spin–orbit coupling, which narrows the ground state's gap by 0.25 eV.", "As the Fermi level rises through the gap, the defect's charge goes from +1 to 0. (+1/0) lies 1.70 eV above the valence-band top and 0.50 eV below the conduction-band bottom. No negative state was found to be stable in the gap (but no starting structure put a second electron into the first one's distortion).", "Counting from the valence-band top, the study from r²SCAN+rVV10's energies, in the same gap, has (+1/0) at 1.53 eV. That study's energy at a charge of 0 isn't plain r²SCAN's, whose self-interaction tends to spread a carrier. The trapped electron's energy is taken from its orbital, as calculated in the same structure without that carrier.", "At a charge of +1, it has 6 Te at 2.97 Å, where La had 6 Te at 3.24 Å. At a charge of 0, with one unpaired electron and 87% of the atoms' spin on one Zr, it has 6 Te at 3.00 to 3.04 Å, where La had 6 Te at 3.24 Å.", "With self-interaction taken out, the study in r²SCAN traps an electron 0.67 eV from the conduction-band bottom, at a charge of 0. Methods can differ by half an eV or more on such a carrier, even on one structure.", "Where Zr has a partly filled d or f shell, its levels are less sure, since its structures and spins come from semilocal functionals, and a hybrid too can misplace such a shell. Much of the conduction-band bottom lies on La, whose 4f levels r²SCAN+rVV10 misplaces, so the defect's levels are less sure than usual."], "on_the_method": {"known_error": "Twenty donors' levels were 0.13 eV from measured ones on average, but the eight deeper than 0.1 eV were 0.3 off and the worst 1.2."}}, "run_times": {"this_property": ["Our DFT code, r²SCAN single point, 2 runs (4 atoms): 5 s (64 k-points) and 7 s (256 k-points) on 4 vCPUs (AMD EPYC).", "Our DFT code, r²SCAN single point with band energies, 2 runs (4 atoms, 64 k-points): 5 s (bands at 13 k-points) and 7 s (bands at 48 k-points) on 4 vCPUs (AMD EPYC).", "Our DFT code, HSE06 single point with band energies (4 atoms, 64 k-points, bands at 1 k-point): 24 s on 16 vCPUs (AMD EPYC).", "Our DFT code, r²SCAN single point with band energies (4 atoms, 108 k-points, bands at 4 k-points): 6 s on 4 vCPUs (AMD EPYC).", "Our DFT code, r²SCAN DFPT Γ-point phonons, permittivity and Born charges with their ground state (4 atoms, 108 k-points, further k-points of its own for the field's response): 29 s on 4 vCPUs (AMD EPYC).", "pydefect, finite-size charge corrections, 19 runs: 2 to 4 s each on 4 vCPUs, summing to 46 s.", "Its runs, timed or not, include those on the perfect crystal, and the semilocal search for the defect's structures."]}}